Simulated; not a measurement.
{"formula": "Sr2Au4AlGe3", "space_group": "P-4m2", "property": "optical response and colour of a metal", "method": {"name": "r²SCAN", "program": "dft", "known_error": "In our tests on 21 metals, its reflectance near 633 nm missed the measured one by 4 percentage points in the median, but by 19 to 28 in copper, TiN and AuAl₂, and in an earlier test by 38 in VN."}, "notes": ["The spectrum is that of independent particles, without local fields or spin–orbit coupling. The free electrons' damping isn't calculated, but taken as 0.1 eV. The transitions between bands are smeared by 0.1 eV, and their lifetimes, which would smooth peaks and dips, are left out.", "A reflectance is a flat surface's at normal incidence, and the colour is that of its mirror reflection in daylight. They and ε are means over polarisations. The film is free-standing and has that mean ε, and the sunlight is AM1.5G. The sphere is far smaller than the wavelength, and a value for a range is a mean over photon energy.", "r²SCAN puts the filled d bands of Au too high, so any transitions from them begin too low, in a true metal by some tenths of an eV.", "The lowest plasmon is taken as the first energy at which ε₁ rises through zero with an ε₂ under 2, or under 5 if that zero is sharp. The strongest peak of energy loss can lie far higher. Over 8 eV ε₁ often grazes zero, so the plasmon can be many eV wide, and another zero could have counted. Its energy hasn't been tested against measurement."], "structure": {"cell": {"a": 4.447, "c": 10.769}, "sites": [["Sr", "2g", 0, 0.5, 0.2429], ["Au", "1a", 0, 0, 0], ["Au", "1b", 0.5, 0.5, 0], ["Au", "2g", 0, 0.5, 0.6286], ["Al", "1c", 0.5, 0.5, 0.5], ["Ge", "1d", 0, 0, 0.5], ["Ge", "2g", 0, 0.5, 0.8674]], "relaxed_in": "r²SCAN", "starting_structure": "a calculated one from the Alexandria database"}, "values": {"unscreened_plasma_energy_of_free_electrons_eV": 5.21, "least_unscreened_plasma_energy_over_polarisations_eV": 4.76, "polarisation_of_plasmon_and_onset": "across c", "lowest_plasmon_eV": 12.94, "interband_onset_eV": null, "reflectance_percent": {"450 nm": 49, "550 nm": 50, "633 nm": 54, "650 nm": 56}, "permittivity_at_633_nm": {"ε1": -3.5, "ε2": 13}, "interband_ε2": {"0.5 eV": 38, "0.75 eV": 41, "1 eV": 25, "1.25 eV": 17, "1.5 eV": 16, "2 eV": 13, "3 eV": 9.8, "5 eV": 6.4}, "plasmonic_quality_−ε1/ε2_at_633_nm": 0.26, "colour_CIELAB": {"L*": 77, "a*": 1, "b*": 2, "C*": 2}, "sunlight_absorbed_by_an_opaque_piece_percent": 39, "daylight_through_a_10_nm_film_percent": 32, "width_of_hyperbolic_range_eV": 0.0, "absorption_of_a_small_sphere_in_water_um2_per_um3": {"400 to 700 nm": 22, "700 to 1350 nm": 6.5}, "mean_interband_ε2_from_800_to_2500_nm": 27}, "ground_state": {"method": "r²SCAN", "program": "dft", "energy_above_hull_meV_per_atom": 16, "magnetic_order": "none"}, "notes_on_the_results": {"notes": ["The free electrons' plasma energy is 5.21 eV (5.4 across c and 4.8 along c). The plasmon is given for light polarised across c, where the crystal conducts best. With the transitions between bands, the lowest plasmon lies at 12.94 eV, where that polarisation's ε₁ rises through zero and ε₂, with the free electrons' part, is 1.0.", "For light polarised across c, the ε₂ of the transitions between bands is already over 1 at 0.3 eV, the lowest energy that is looked at, so no onset is given. A clear window, in which it stays under 1 just above the plasmon, is looked for only where the plasmon lies under 5 eV.", "At 633 nm, depending on the polarisation, it reflects 53% across c and 55% along c, a contrast of 2 points.", "The absorption of a small sphere of it in water has no strong, clear peak between 0.5 and 5 eV, but rises to 65 μm² per μm³ by 5 eV. The sphere's plasmon needs ε₁ near −3.5 and a small ε₂.", "From 4.02 eV to 5.14 eV, ε₁ is negative for one polarisation and positive for another, and that is the widest of several such stretches. But to count as hyperbolic it has to be larger in size than ε₂ in both, and no such range is 0.05 eV wide. Within that stretch it comes nearest at 4.42 eV, where ε is −0.55 + 5.4i across c and 0.67 + 7.0i along c."]}, "run_times": {"this_property": ["r²SCAN single point with independent-particle optics (10 atoms, 294 k-points, 147-point k-mesh for the optics, 144 bands, k·p interpolation between the k-points): 81 s on 4 vCPUs (AMD EPYC)."]}}